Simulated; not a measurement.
{"formula": "Li4P3", "space_group": "Pnma", "property": "plasma frequency and Fermi velocity", "method": {"name": "r²SCAN", "program": "The DFT code and BoltzTraP2 26.3.1", "known_error": "In our tests on 28 metals, its plasma frequencies missed the measured ones by 13% in the median and were mostly too high, most of all in the magnets Fe and FeSn, at 1.7 and 2.6 times the measured."}, "notes": ["BoltzTraP2 interpolated the bands from 236 irreducible k-points. The sums over the Fermi surface are at 300 K, without spin–orbit coupling. The plasma frequency is Drude's, unscreened. All electrons are taken to have one mean free path λ, which isn't calculated. Correlations that make electrons heavier are left out."], "caution": "Some of these results are doubtful; see the notes after them.", "structure": {"cell": {"a": 11.182, "b": 3.871, "c": 10.155}, "sites": [["Li", "4c", 0.0212, 0.25, 0.1244], ["Li", "4c", 0.0894, 0.25, 0.4322], ["Li", "4c", 0.1726, 0.25, 0.8816], ["Li", "4c", 0.3003, 0.25, 0.1472], ["P", "4c", 0.0322, 0.25, 0.6881], ["P", "4c", 0.3261, 0.25, 0.5314], ["P", "4c", 0.351, 0.25, 0.7428]], "relaxed_in": "r²SCAN", "starting_structure": "a calculated one from the Open Quantum Materials Database"}, "values": {"plasma_frequency_eV": 2.37, "rms_fermi_velocity_1e5_m_per_s": 6.04, "resistivity_times_mean_free_path_1e-16_ohm_m2": 53.1, "lowest_plasma_frequency_eV": 0.65, "highest_plasma_frequency_eV": 3.98, "resistivity_times_mean_free_path_along_best_axis_1e-16_ohm_m2": 18.9, "resistivity_times_mean_free_path_along_worst_axis_1e-16_ohm_m2": 743}, "ground_state": {"method": "r²SCAN", "program": "dft", "energy_above_hull_meV_per_atom": 7, "magnetic_order": "none"}, "notes_on_the_results": {"notes": ["The plasma frequency is 3.98 eV along b, 0.81 along c and 0.65 along a, with a root mean square of 2.37. On their own k-mesh, these sums have 0.093 states per eV and atom at the Fermi level.", "The resistivity times λ is 18.9 × 10⁻¹⁶ Ω m² along b, 435 along c and 743 along a, with a harmonic mean of 53.1.", "Its free electrons move almost only along one direction. Such a metal often opens a gap by a Peierls distortion, which needs a larger cell or less symmetry than the relaxation allows."]}, "run_times": {"this_property": ["r²SCAN single point with band energies, 5 runs (28 atoms, 108 k-points): from 15 s (bands at 40 k-points) to 43 s (bands at 320 k-points) on 16 vCPUs (Intel Xeon), summing to 2.5 min.", "BoltzTraP2, band interpolation and Boltzmann transport, 3 runs (28 atoms): from 2 s (8 bands, 236 irreducible k-points) to 3 s (7 bands, 99 irreducible k-points) on 4 vCPUs (Intel Xeon), summing to 8 s.", "Together these used 40 vCPU-minutes."]}}